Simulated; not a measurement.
{"formula": "SrCaMgSbAs", "space_group": "Cmc2_1", "property": "point defect", "of": {"defect": "Mg vacancy"}, "method": {"name": "HSE06 supercell at one k-point, with the atoms held where r²SCAN+rVV10 left them after a search in PBEsol, and corrected for its size", "program": "VASP 6.6.1, with our DFT code for the band gap and the permittivities, and pydefect 0.10.1 for the correction"}, "notes": ["Charges from +4 to −2 were calculated, in a supercell of 50 atoms whose images lie 11.7 Å apart. There, at one mean-value k-point, away from Γ, VASP relaxed 23 defect structures with PBEsol, and then, with r²SCAN+rVV10, the best at each charge that the defect held. A relaxation stops, often at its first step in the second functional, once it is predicted to gain under 4 meV more in the first or 8 meV in the second, and that gain is counted. One that runs out of steps may have up to 50 meV left. The size correction (after Kumagai and Oba) uses a static permittivity of 13.5 to 15.1 by axis.", "A shallow level's depth isn't the hybrid's own, since the model takes its mass and permittivity from the study in r²SCAN.", "The remaining notes are on the crystal's structure and ground state.", "The gap in r²SCAN+rVV10 is typically 20 to 30% too narrow, by our tests.", "With spin–orbit coupling a gap in r²SCAN+rVV10 is usually too narrow, so it needn't be nearer the real one than the gap without."], "caution": "Some of these results are doubtful; see the notes after them.", "structure": {"cell": {"a": 4.494, "b": 17.094, "c": 7.605}, "sites": [["Sr", "4a", 0, 0.2106, 0], ["Ca", "4a", 0, 0.0344, 0.3557], ["Mg", "4a", 0, 0.4036, 0.1879], ["Sb", "4a", 0, 0.4348, 0.5639], ["As", "4a", 0, 0.1676, 0.5975]], "relaxed_in": "r²SCAN+rVV10", "starting_structure": "a calculated one from the Open Quantum Materials Database"}, "values": {"host_band_gap_eV": 1.56, "stable_charges": null, "transition_levels": [{"charges": "+4/+3", "above_valence_band_eV": 0.09, "below_conduction_band_eV": 1.47}, {"charges": "+3/-1", "above_valence_band_eV": null, "below_conduction_band_eV": null}, {"charges": "-1/-2", "above_valence_band_eV": 0.21, "below_conduction_band_eV": 1.35, "kind": "shallow acceptor"}]}, "ground_state": {"method": "r²SCAN+rVV10", "program": "our DFT code", "energy_above_hull_meV_per_atom": 0, "magnetic_order": "none"}, "notes_on_the_results": {"notes": ["VASP then ran HSE06 on seven of the defect's structures and on the perfect cell, with the atoms held. Those are the states that were stable in r²SCAN or might become so, and the hybrid hasn't tested any other charge. The valence-band top is the perfect cell's highest level, moved by r²SCAN's step from its k-point to the true top, and the gap of 1.6 eV is HSE06's by our DFT code. These values leave out spin–orbit coupling, which narrows the ground state's gap by 0.14 eV.", "The study in r²SCAN has these doubts. The closed shell at a charge of +2 came out unstable beside a stable open one, from whose structure it wasn't started. So a lower form or spin of it may have been missed, and its energy and levels aren't settled. The hybrid ran only on its structures, so a level beside a charge of +2 isn't settled here either.", "As the Fermi level rises through the gap, the defect's charge seems to go from +4 to +3, then −1, then −2. (+4/+3) lies 0.09 eV above the valence-band top and 1.47 eV below the conduction-band bottom. (+3/−1) isn't settled, and came out 0.15 eV above the valence-band top and 1.41 eV below the conduction-band bottom. It takes more than one electron at once (negative U), and there the charge +2 lies 0.10 eV higher, +1 lies 0.51 eV higher and 0 lies 0.10 eV higher by a hydrogen-like estimate. (−1/−2) is shallow: no deeper state of its hole was found, and a hydrogen-like model with a calculated band mass of 0.78 free-electron masses binds it by roughly 0.21 eV.", "Counting from the valence-band top, the study from r²SCAN+rVV10's energies, in the same gap, has (+4/+3) at 0.00 eV; (+3/−1) at 0.10 eV; (−1/−2) shallow, about 0.21 eV from the valence-band top by a hydrogen-like model. Not all of that study's levels are settled.", "At a charge of −2, its 2 nearest As (at first 2.65 Å away) move about 0.1 Å outwards, and its 2 nearest Sb (at first 2.91 Å away) move about 0.1 Å outwards. At a charge of +3, with one unpaired electron and 77% of the atoms' spin on two Sb and two As, one Sb atom nearby moves 2.9 Å, into the empty site, and then has 2 As at 2.75 to 2.80 Å and 1 Sb at 3.00 Å. At a charge of +4, one Sb atom nearby moves 2.7 Å, into the empty site, and then has 2 As at 2.67 Å and 1 Sb at 2.95 Å.", "In HSE06 some of the charge is in a band at a charge of −1, so that state is left out.", "At a charge of 0 or above, the vacancy's holes can bond the anions around it in many ways. So further starting structures brought those anions together, or moved one towards the empty site. The most promising new structures, if any, were also relaxed in r²SCAN+rVV10, and count where it finds them clearly lower. A still lower one isn't ruled out. That near the valence-band top, and at so high a charge, (+4/+3) and (+3/−1) may not lie in the gap at all, given the error of the correction for the cell's size.", "These further numbers aren't settled. A state at a charge of −1 isn't counted, since some of the charge is in a band. If it is counted, then by HSE06's own states, at +4, +3, +2, +1, 0, −1 and −2, (+3/−1) lies 0.10 eV above the valence-band top, and (−1/−2) lies 0.43 eV above the valence-band top. The energy of so spread a hole depends on the cell. At its one k-point, the perfect crystal's highest filled level lies 0.11 eV below the valence-band top, and the hole gains up to 0.09 eV by exchange with itself.", "At a charge of +3 and +4 it has in effect become Sb on Mg's site beside a vacancy of Sb. No barrier to that change was calculated, so a plain vacancy may persist, with other levels. Only the nearest neighbours are listed, so longer bonds may be left out."], "on_the_method": {"known_error": "This sort of defect wasn't checked systematically, but donors' levels deeper than 0.1 eV were 0.3 eV from measured ones on average, and anion vacancies' 0.5 eV."}}, "run_times": {"this_property": ["Our DFT code, r²SCAN single point, 2 runs (10 atoms): 16 s (45 k-points) and 40 s (160 k-points) on 4 vCPUs (Intel Xeon).", "Our DFT code, r²SCAN single point with band energies, 2 runs (10 atoms, 45 k-points): 20 s (bands at 8 k-points) and 54 s (bands at 62 k-points) on 4 vCPUs (Intel Xeon).", "Our DFT code, HSE06 single point with band energies (10 atoms, 48 k-points, bands at 1 k-point): 2.4 min on 16 vCPUs (Intel Xeon).", "Our DFT code, r²SCAN single point with band energies (10 atoms, 80 k-points, bands at 4 k-points): 21 s on 4 vCPUs (Intel Xeon).", "Our DFT code, r²SCAN DFPT Γ-point phonons, permittivity and Born charges with their ground state (10 atoms, 80 k-points, further k-points of its own for the field's response): 56 s on 16 vCPUs (AMD EPYC).", "pydefect, finite-size charge corrections, 28 runs: 2 to 4 s each on 4 vCPUs, summing to 71 s.", "Its runs, timed or not, include those on the perfect crystal, and the semilocal search for the defect's structures."]}}